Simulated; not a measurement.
{"formula": "GdBiO4", "space_group": "P2_1/c", "property": "surface energy and band edges", "of": {"face": "(1 0 -1)", "terminations": ["half a plane of O, with 2 O at 0.90 Å, half a plane of O at 1.16 Å and Bi at 1.51 Å beneath it as cut", "half a plane of O, with 2 O at 0.90 Å, half a plane of O at 1.16 Å and Bi at 1.51 Å beneath it as cut"]}, "method": {"name": "r²SCAN on a slab, with HSE06 for the band edges that are marked so", "program": "dft", "known_error": "Magnets with a gap are untested, and on ten faces of other crystals ionisation energies were on average 0.8 eV too low in r²SCAN and 0.4 eV off in HSE06, and up to 1.7 and 1.1 too low."}, "notes": ["The slab was started in the crystal's magnetic order, and no other was tried at the face.", "The band edges are the crystal's own, and leave out the face's states in the gap, which either side may hold.", "The moments are sizes, for each element's outermost atoms, however deep those lie. Each is within a sphere whose radius is about 0.4 of its atom's shortest bond, so a change in that bond at the face changes the value by that alone.", "The cut isn't flat, but goes round some atoms.", "The cut breaks 14.1 Bi–O (2.09 to 2.15 Å) and 10.6 Gd–O (2.50 to 2.75 Å) bonds per nm², for the two new faces together.", "The slab's two sides end in the same planes, but their atoms may lie differently, so its energy and stress are their means, and any pair of numbers has one for each.", "The slab's atoms weren't shaken in DFT, so any distortion that orders the orbitals at the face may have been missed. In our tests with a U on six faces whose ions have a choice of orbitals, shaking lowered two surface energies, by 12 and 23%.", "The slab is bare and stoichiometric. A learned potential (PET-OMat, with Tb for Gd) chose its cut and starting positions, from which r²SCAN relaxed it, with its middle held. A reconstruction may have been missed.", "The remaining notes are on the crystal's structure and ground state.", "The gap in r²SCAN is typically 20 to 30% too narrow, by our tests.", "r²SCAN can choose the wrong magnetic order, or give one to a crystal that really has none."], "caution": "Some of these results are doubtful; see the notes after them.", "values": {"mean_surface_energy_J_per_m2": 1.06, "ionisation_energy_eV": [7.04, 6.75], "electron_affinity_eV": [5.75, 5.47], "ionisation_energy_hse06_eV": [7.87, 7.48], "electron_affinity_hse06_eV": [5.67, 5.27], "filled_surface_states_above_valence_top_eV": 0.78, "mean_tensile_surface_stress_averaged_over_directions_N_per_m": -0.9, "outer_atoms_move_out_from_slab_middle_A": [{"O": -0.16}, {"O": -1.0}], "moment_within_spheres_of_topmost_atoms_μB": [{"Gd": 6.8}, {"Gd": 6.8}], "their_moment_within_spheres_in_the_crystal_μB": [{"Gd": 6.85}, {"Gd": 6.85}]}, "structure": {"cell": {"a": 7.776, "b": 5.505, "c": 7.778, "beta": 96.8}, "sites": [["Gd", "4e", 0.1356, 0.2311, 0.3881], ["Bi", "4e", 0.3392, 0.7276, 0.182], ["O", "4e", 0.1109, 0.5083, 0.1664], ["O", "4e", 0.1625, 0.0006, 0.115], ["O", "4e", 0.3301, 0.6007, 0.9272], ["O", "4e", 0.4214, 0.0987, 0.8188]], "relaxed_in": "r²SCAN", "starting_structure": "a guess, made by putting other elements into another crystal's structure, and relaxing or resizing it with learned potentials", "slab": {"atoms": 72, "thickness_A": 17.4, "surface_cell": {"a": 5.5, "b": 10.33, "gamma": 90.0}}}, "ground_state": {"method": "r²SCAN", "program": "dft", "energy_above_hull_meV_per_atom": 0, "magnetic_order": "antiferromagnetic", "kind_of_order_is_decided_in_this_method": false}, "notes_on_the_results": {"notes": ["Relaxing forms new O–O bonds of 1.32 Å.", "It moves O atoms by up to 2.4 Å, so the values are of a face that has rearranged, and may no longer end as it was cut.", "The values leave out spin–orbit coupling, which takes the crystal's gap from 1.29 to 1.29 eV, and can move both band edges.", "The remaining notes are on the crystal's structure and ground state.", "An estimate puts this formula's other structure higher. It rests on a stored DFT result in the DFT code's r²SCAN+rVV10, shifted by a fit to the scale of the DFT code's r²SCAN. Only the shift depends on a structure that a learned potential relaxed.", "The magnetic order is undecided, since the lowest states are too close to rank with confidence."]}, "run_times": {"this_property": ["The learned potential PET-OMat, first guess at the structure, which DFT may not use (24 atoms): 10 s on 4 vCPUs (AMD EPYC).", "The learned potential PET-OMat, screening and relaxations of candidate slabs, 4 runs (at most 96 atoms): from 93 s (1 face) to 11 min (13 faces) on 16 vCPUs, summing to 18 min.", "r²SCAN relaxation in a fixed cell, 6 runs (spin-polarised, cell with vacuum): from 68 s (48 atoms, 9 k-points, 5 steps) to 10 min (144 atoms, 6 k-points, 8 steps) on 16 vCPUs (AMD EPYC), summing to 30 min.", "r²SCAN single point, 19 runs (spin-polarised): from 20 s (24 atoms, 48 k-points) to 16 min (72 atoms, 70 k-points, cell with vacuum) on 16 vCPUs (AMD EPYC), summing to 65 min.", "r²SCAN single point (144 atoms, 40 k-points, spin-polarised, cell with vacuum): 31 min on 32 vCPUs (Intel Xeon).", "r²SCAN single point with band energies, 3 runs (spin-polarised, cell with vacuum): from 4.6 min (72 atoms, 18 k-points, bands at 22 k-points) to 16 min (144 atoms, 12 k-points, bands at 17 k-points) on 16 vCPUs (AMD EPYC), summing to 27 min.", "r²SCAN single point with band energies (24 atoms, 24 k-points, bands at 1 k-point, spin-polarised): 37 s on 4 vCPUs (AMD EPYC).", "HSE06 single point with band energies (24 atoms, 24 k-points, bands at 1 k-point, spin-polarised): 64 s on 16 vCPUs (AMD EPYC).", "HSE06 single point (96 atoms, 6 k-points, spin-polarised, cell with vacuum): 9.6 min on 32 vCPUs (AMD EPYC).", "HSE06 single point, 2 runs (48 atoms, spin-polarised, cell with vacuum): 3.8 min (9 k-points) and 5.2 min (6 k-points) on 16 vCPUs (AMD EPYC).", "Together these used 62 vCPU-hours.", "These runs were for 5 cuts of its faces together."]}}